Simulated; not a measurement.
{"formula": "NaScAs2O7", "space_group": "C2", "property": "quasiparticle band gap", "method": {"name": "G₀W₀ from r²SCAN, without phonons or spin–orbit coupling, but for the values that name the coupling", "program": "dft", "known_error": "In our tests on 25 oxides such as SnO₂, CaO and LaAlO₃, G₀W₀ from r²SCAN missed 12 measured band gaps by 0.4 eV on average, either way, and lay 0.3 above 13 edges of absorption."}, "notes": ["For the gap with spin–orbit coupling, each band edge is moved as the coupling moves it in r²SCAN.", "Excitons absorb light below this gap: by some tens of meV in a covalent semiconductor, by up to several tenths of an eV in an oxide, and by 1 to 4 eV where molecular ions or separate groups, such as NO₂⁻ or VO₄³⁻, hold them.", "The DFT code gives the quasiparticle levels, and our own scripts extrapolate them in plane waves and k-points and interpolate them onto a denser mesh of k-points.", "Coordinates of k are in the reciprocal axes of the conventional cell."], "caution": "Some of these results are doubtful; see the notes after them.", "structure": {"cell": {"a": 6.959, "b": 8.74, "c": 4.828, "beta": 101.97}, "sites": [["Na", "2a", 0, 0, 0], ["Sc", "2a", 0, 0.3851, 0], ["As", "4c", 0.2143, 0.7162, 0.414], ["O", "2b", 0, 0.7925, 0.5], ["O", "4c", 0.123, 0.2051, 0.2807], ["O", "4c", 0.1685, 0.5476, 0.2535], ["O", "4c", 0.2384, 0.3531, 0.8039]], "relaxed_in": "r²SCAN", "starting_structure": "a calculated one from the Materials Project"}, "values": {"band_gap_eV": 6.99, "gap_type": "indirect, but nearly direct", "valence_top_at": "zone-boundary point k = (0, 0, 0.5)", "conduction_bottom_at": "Γ", "least_direct_gap_eV": 7.03, "least_direct_gap_at": "Γ", "numerical_error_eV": 0.07, "quasiparticle_weight_at_valence_top": 0.77, "quasiparticle_weight_at_conduction_bottom": 0.83, "gap_between_the_same_states_in_r²SCAN_eV": 4.62, "gap_between_the_same_states_with_bare_exchange_eV": 15.0, "band_gap_with_spin_orbit_eV": 6.99, "least_direct_gap_with_spin_orbit_eV": 7.03}, "ground_state": {"method": "r²SCAN", "program": "dft", "energy_above_hull_meV_per_atom": 0, "band_gap_eV": 4.62, "magnetic_order": "none"}, "notes_on_the_results": {"notes": ["Other k-points, in another valley or along a flat band, lie so near an edge in energy that whether the gap is direct is too close to tell. Taken at face value, the valence band is 0.04 eV lower at Γ than at the zone-boundary point k = (0, 0, 0.5).", "On 36 k-points, with the screening and the empty bands cut off at 100 eV, G₀W₀'s gap is an unconverged 6.74 eV. Extrapolating the mesh, from 16 and 36 points, changes that by 0.00 eV. Extrapolating the basis, by runs with harder PAW files and cutoffs of up to 260 eV on a coarser mesh, and by a remainder that is fitted to higher cutoffs in small cells, changes it by +0.25 eV. The numerical error is about ±0.07 eV, mostly from the basis.", "Spin–orbit coupling changes r²SCAN's gap by under 0.02 eV."]}, "run_times": {"this_property": ["G₀W₀@r²SCAN quasiparticle energies with their ground state, 6 runs (11 atoms): from 10 s (3 k-points, 397 bands, 105 eV screening cutoff) to 46 s (36 k-points, 372 bands, 100 eV screening cutoff) on 4 vCPUs (Intel Xeon), summing to 2.6 min.", "r²SCAN single point with band energies, 2 runs (11 atoms, 75 k-points): 6 s (bands at 1 k-point) and 7 s (bands at 12 k-points) on 4 vCPUs (AMD EPYC).", "r²SCAN+SOC single point with band energies (11 atoms, 75 k-points, with a search for the band edges over many further k-points): 12 s on 16 vCPUs (Intel Xeon).", "Together these used 14 vCPU-minutes."]}}